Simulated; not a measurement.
{"formula": "FeNiP", "space_group": "P-62m", "property": "magnetic moments under pressure", "method": {"name": "r²SCAN, from cells of slightly less and more volume with the shape and atoms relaxed, at 0 K", "program": "dft", "known_error": "In our tests of r²SCAN on three strongly magnetic metals, the net moment's fall with pressure was within 12% of the measured one in two of them, but three times too small in YFe₂, and in 29 crystals whose d ln m/d ln V was 1 or more, another meta-GGA found no magnetic order in half, and typically differed by a factor of two in the rest."}, "notes": ["The remaining notes are on the crystal's structure and ground state.", "A real form can lie above another if it is made at high pressure or temperature. DFT can also misrank two forms, as r²SCAN puts rutile above anatase, and hcp Co above bcc.", "r²SCAN puts the magnetic metals Cr, Fe and Co too low in energy beside many of their compounds, so one that has been made can seem unstable, most of all where that element is among its competing phases.", "r²SCAN can give a metal moments that are too large, or that the real one lacks, and can choose the wrong order."], "caution": "The crystal's structure or ground state is in some doubt; see the notes after the results.", "values": {"log_moment_slope_with_log_volume": 1.29, "hydrostatic_bulk_modulus_GPa": 168}, "structure": {"cell": {"a": 5.809, "c": 3.464}, "sites": [["Fe", "3f", 0.4056, 0, 0], ["Ni", "3g", 0.7452, 0, 0.5], ["P", "1a", 0, 0, 0], ["P", "2d", "1/3", "2/3", 0.5]], "relaxed_in": "r²SCAN", "starting_structure": "a calculated one from the Materials Project"}, "ground_state": {"method": "r²SCAN", "program": "dft", "energy_above_hull_meV_per_atom": 12, "magnetic_order": "antiferromagnetic"}, "notes_on_the_results": {"notes": ["With 2% less and more volume (steps of 0.02 in ln V), and the shape and atoms relaxed, in the same magnetic order, the pressure changes by +3.51 and −3.20 GPa, which is a bulk modulus of 168 GPa. Each 1% of volume changes a by 0.30% and c by 0.41%.", "The integral of the spin density's size, which is 1.00 μB per atom, changes by −2.66% when squeezed and by +2.51% when stretched, so d ln m/d ln V is 1.29.", "The remaining notes are on the crystal's structure and ground state.", "The crystal lies 12 meV per atom above another structure of this formula, one built by analogy with a form of FeCoP, in space group Pnma.", "In its magnetic order, a distortion strains the crystal by up to 0.4% and shifts atoms by up to 0.02 Å, which is averaged out in the structure that is given."]}, "run_times": {"this_property": ["r²SCAN relaxation in a fixed cell, 6 runs (18 atoms, 448 k-points, spin-polarised): from 44 s (2 steps) to 85 s (4 steps) on 16 vCPUs (AMD EPYC), summing to 6.4 min."]}}